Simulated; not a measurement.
{"formula": "PdCuZnIn", "space_group": "F-43m", "property": "orbital make-up of the electronic states", "method": {"name": "r²SCAN, with Löwdin's projections of the states", "program": "our DFT code", "known_error": "In our tests on 61 crystals, our DFT code and VASP agreed within 0.05 eV on a centre and 1 point on a share nine times in ten, but another choice of orbitals often changes a share by 10 to 60% of itself, and typically moves a centre by 0.1 eV, or by 0.3 for an early metal's d and 0.7 for a metal's p."}, "notes": ["Our DFT code projects the states on free atoms' orbitals, made orthogonal by Löwdin's method, and our own script averages over energy, so counts and shares are approximate.", "A shell's centre is the mean energy of the middle 80% of its filled states, over all its element's atoms, and its marks are the means around their 10% and 90% points. Its count includes its share of the bonds, so a formally empty shell has one too.", "In our tests against measurement (in arXiv:1505.05245 and arXiv:2007.11150), r²SCAN put the d states of Zn and Cd 1.6 to 3.2 eV too high.", "Energies are from the Fermi level, and states are counted down to −12 eV, or −17 for Zn 3d, In 5s and In 5p. A shell may have gaps between its marks, so its centre is a mean and needn't be a level. Weight in a distant band can pull a mark far out, and the centre too.", "Densities of states are of both spins, and are converged to about 5%, except beside narrow peaks and in dips. Those at the Fermi level are averaged over about 0.1 eV, so beside a steep edge they take in its tail.", "The rest of the states lies in shells that aren't named, such as most elements' outer s, or in no orbital, as between the atoms. Most metals' empty p shells aren't projected on, so their neighbours' counts and shares take in part of that weight.", "These states are calculated without spin–orbit coupling, which would split In 5p."], "values": {"filled_shells": {"Pd 4d": {"electrons_per_atom": 9.5, "centre_eV": -3.48, "lower_mark_eV": -5.2, "upper_mark_eV": -2.1}, "Cu 3d": {"electrons_per_atom": 9.8, "centre_eV": -3.33, "lower_mark_eV": -4.2, "upper_mark_eV": -2.6}, "Zn 3d": {"electrons_per_atom": 10.0, "centre_eV": -7.69, "lower_mark_eV": -7.9, "upper_mark_eV": -7.3}, "In 5s": {"electrons_per_atom": 1.3, "centre_eV": -6.68, "lower_mark_eV": -9.1, "upper_mark_eV": -1.8}, "In 5p": {"electrons_per_atom": 2.8, "centre_eV": -3.64, "lower_mark_eV": -7.3, "upper_mark_eV": -0.6}}, "states_at_the_fermi_level_per_eV_per_atom": 0.26, "mean_states_per_eV_per_atom_in_ranges_from_the_fermi_level": {"−1.5 to 0 eV": 0.36, "−0.3 to 0 eV": 0.28, "0 to 0.3 eV": 0.26, "0 to 1.5 eV": 0.21}, "shares_at_the_fermi_level_percent": {"In 5p": 40, "Pd 4d": 17, "Cu 3d": 7, "In 5s": 7, "Zn 3d": 1, "the rest": 29}, "states_at_the_fermi_level_per_eV_per_atom_of_its_element": {"Pd 4d": 0.18, "Cu 3d": 0.071, "Zn 3d": 0.007, "In 5s": 0.071, "In 5p": 0.42}}, "structure": {"cell": {"a": 6.243}, "sites": [["Pd", "4a", 0, 0, 0], ["Cu", "4b", 0.5, 0.5, 0.5], ["Zn", "4c", 0.25, 0.25, 0.25], ["In", "4d", 0.75, 0.75, 0.75]], "relaxed_in": "r²SCAN", "starting_structure": "a calculated one from the Open Quantum Materials Database"}, "ground_state": {"method": "r²SCAN", "program": "our DFT code", "energy_above_hull_meV_per_atom": 94, "magnetic_order": "none"}, "notes_on_the_results": {"notes": ["Within 1.5 eV of the Fermi level the density of states, per eV and atom and averaged over about 0.1 eV, is highest (0.51) at the lower end of that range. Within 1.5 eV of the Fermi level it is lowest (0.16) at the upper end of that range."]}, "run_times": {"this_property": ["Our DFT code, r²SCAN single point with density of states (4 atoms, 10×10×10 k-mesh, 18×18×18 k-mesh for the density of states): 16 s on 4 vCPUs (Intel Xeon)."]}}